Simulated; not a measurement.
{"material": "amorphous Si₄₀Ge₁₆Te₄₄", "family": "selector and phase-change alloys", "design": {"base": "Te", "second": "Ge", "second_percent": 16, "third": "Si", "third_percent": 40, "fourth": null, "fourth_percent": 0}, "nominal_atomic_percent": {"Ge": 16.0, "Si": 40.0, "Te": 44.0}, "method": "One cell of this glass, which learned potentials quenched from the melt and DFT then relaxed. One cell's values scatter about the glass's. The melts were cooled under a load, which was chosen to bring six trial glasses near their measured densities. So fast a quench leaves more disorder than a real glass has, and the composition may really crystallise or unmix. The cells were relaxed in r²SCAN+rVV10 at one k-point, without spin, first by VASP and then more tightly by our DFT code, which moved this cell's atoms by up to 0.04 Å. The density, the neighbours, the spectrum and HSE06's levels are our DFT code's, of the cells as it left them. The moduli, the formation energy and any dielectric constant are VASP's, of the cells as VASP had left them. A cell counts as relaxed if no force is over 0.15 eV/Å. A learned potential proposes how the ions follow a strain or a field, and directions in which it slides are pinned. That can leave one cell's modulus a fifth too high. The moduli are Voigt's averages, an upper bound. Neighbours are counted within 0.4 Å of the sum of their covalent radii but not across four-membered rings, and their means are over the atoms. The mean bond length averages each kind of bond's median. The formation energy is from the elements' crystals and molecules, whose runs had their own cutoff and k-meshes, with no correction. The electrons' responses are plain r²SCAN's. The spectrum is our DFT code's, of independent electrons on a 2×2×2 mesh, with the empty bands raised by HSE06's shift. Tauc's line is fitted where α is 100,000 to 400,000 per cm. The index is at 1550 nm, from that spectrum alone. The index leaves out the defects' absorption, below the Tauc gap or under 0.25 eV in r²SCAN. From that cut up to the foot of the range of Tauc's fit, or to 0.2 eV above the cut if that is higher, ε₂ is capped by a curve of Tauc's form, (1 − cut/E)², which is scaled to meet the spectrum there, so that ε₂ falls to zero with no step. That shape is a choice. The cut, and the share of ε₂ that the cap keeps, are the whole glass's. A nearly gapless cell's index can be a fifth from the others'. In plain r²SCAN this cell's gap is 0.28 eV at Γ, but 0.05 eV on the spectrum's mesh, so a gap at Γ overstates its band gap.", "check_against_measurements": {"summary": "Against measurements on chalcogenide films and glasses, this method's mean error, and its root-mean-square error in a change, were: density 3% low and 4% (32 cases, and 1 with no value); Young's modulus 14% low and 20% (32 cases); index 7% high and 11% (18 cases); dielectric constant κ 4% high and 24% (8 cases, and 2 with no value); Tauc gap 22% low and 29% (27 cases). Over amorphous materials of all sorts, they were 1% high and 2% for 50 bond lengths, and 1% high and 13% for 53 coordination numbers. Between like materials the Tauc gap did no better than predicting no change. There were too few cases to judge dielectric constant κ. No formation energy or thermal conductivity was compared. The check didn't have the cap on the spectrum, or our DFT code's relaxation, spectra and levels, so the errors with those are untested.", "properties": {"density": {"bar": "met", "least_change_taken_as_resolved": "10%"}, "Young's modulus": {"bar": "missed, with an error in a change of 20%, against a bar of 13% and 44% for predicting no change", "least_change_taken_as_resolved": "22%"}, "refractive index": {"bar": "missed, with an error in a change of 11%, against a bar of 3.5% and 22% for predicting no change", "least_change_taken_as_resolved": "13%"}, "mean bond length": {"bar": "missed, with an error in a change of 2.7% among films, against a bar of 2% and 22% for predicting no change", "least_change_taken_as_resolved": "4%"}, "mean coordination number": {"bar": "missed, with an error in a change of 13% (15% among films), against a bar of 10% and 69% for predicting no change", "least_change_taken_as_resolved": "17%"}}, "failed": {"Tauc gap, between like materials": "an error in a change of 29%, against a bar of 9% and 24% for predicting no change"}}, "atoms_in_the_cell": {"Ge": 16, "Si": 40, "Te": 44}, "density_g_per_cm3": 4.385, "youngs_modulus_gpa": null, "mean_coordination": 3.16, "mean_bond_length_angstrom": 2.51, "formation_energy_ev_per_atom": 0.077, "refractive_index": 3.641, "tauc_gap_ev": null, "bulk_modulus_gpa": null, "shear_modulus_gpa": null, "hse06_gap_between_levels_at_gamma_ev": 0.434, "failures": ["It gave no response to a field. As VASP had left it, its gap in r²SCAN is under 0.25 eV, which is too narrow for a finite field."], "structure_from_the_learned_potential": {"cubic_cell_side_angstrom": 14.414, "positions_angstrom": {"Ge": [[7.639, 6.76, 14.325], [7.364, 10.141, 7.44], [12.578, 2.72, 2.717], [1.142, 12.126, 12.825], [2.167, 1.935, 8.851], [8.187, 0.076, 0.846], [2.612, 4.269, 5.772], [4.342, 5.421, 14.062], [8.568, 9.662, 5.271], [3.751, 2.429, 7.006], [2.038, 6.588, 13.647], [5.044, 1.392, 5.128], [10.749, 10.726, 4.833], [2.982, 0.842, 3.617], [4.05, 5.164, 3.81], [12.857, 9.684, 5.878]], "Si": [[1.513, 8.272, 11.932], [13.915, 13.473, 9.74], [8.336, 3.564, 13.542], [0.436, 14.206, 11.741], [14.27, 9.616, 0.904], [13.539, 1.391, 12.854], [10.578, 11.806, 8.4], [5.5, 3.437, 8.367], [13.545, 3.927, 9.809], [11.415, 5.96, 14.39], [2.561, 11.629, 10.982], [11.102, 8.329, 14.02], [1.099, 3.493, 0.991], [12.617, 2.519, 8.203], [11.218, 1.019, 13.016], [10.782, 1.081, 8.722], [12.981, 6.154, 9.467], [6.237, 12.208, 3.481], [13.638, 3.62, 12.112], [13.135, 6.145, 1.608], [0.078, 9.957, 12.986], [2.431, 0.84, 10.997], [9.179, 2.509, 9.822], [6.914, 6.664, 6.753], [10.043, 2.86, 12.085], [3.174, 6.154, 7.269], [12.716, 3.946, 6.26], [1.179, 4.347, 13.192], [5.035, 12.556, 5.537], [7.09, 4.324, 6.917], [0.298, 3.667, 5.013], [11.551, 4.664, 12.434], [14.365, 4.535, 2.793], [0.675, 7.167, 9.949], [12.006, 9.363, 1.516], [11.548, 13.46, 9.757], [2.277, 12.075, 0.554], [10.974, 12.644, 6.263], [5.366, 12.255, 1.305], [0.678, 7.405, 1.082]], "Te": [[10.794, 6.361, 10.714], [0.041, 0.711, 7.805], [4.022, 10.233, 0.666], [4.259, 13.498, 10.761], [7.183, 12.435, 14.004], [9.326, 5.001, 1.138], [7.291, 7.993, 8.87], [5.61, 6.848, 1.493], [8.165, 11.983, 9.101], [3.688, 9.391, 11.18], [1.702, 8.146, 7.866], [1.516, 4.524, 9.364], [13.443, 12.336, 5.985], [0.837, 11.434, 9.081], [6.901, 9.81, 3.323], [12.653, 6.359, 6.996], [3.183, 2.772, 12.47], [10.783, 11.408, 2.3], [10.685, 1.08, 1.092], [9.343, 4.39, 8.112], [10.917, 3.821, 4.509], [10.15, 0.614, 6.301], [10.648, 13.143, 12.129], [0.553, 11.606, 2.298], [1.572, 6.723, 3.367], [14.167, 1.266, 4.344], [4.628, 5.596, 9.374], [7.225, 5.351, 12.148], [8.808, 7.074, 5.166], [11.366, 9.459, 8.188], [4.765, 7.365, 5.614], [6.601, 3.498, 4.542], [6.685, 1.997, 10.149], [8.702, 9.038, 13.813], [11.843, 7.543, 3.258], [3.554, 3.51, 1.552], [6.611, 2.055, 0.064], [0.224, 1.109, 0.713], [3.693, 14.172, 0.992], [12.241, 9.397, 11.995], [2.631, 13.121, 5.173], [7.904, 14.116, 3.429], [4.82, 10.668, 7.156], [6.424, 14.26, 6.711]]}}, "structure_relaxed_by_dft": {"cubic_cell_side_angstrom": 14.409, "positions_angstrom": {"Ge": [[7.629, 6.725, 14.31], [7.318, 10.126, 7.457], [12.481, 2.527, 2.768], [1.133, 12.119, 12.798], [2.235, 1.912, 8.841], [8.178, 14.371, 0.62], [2.61, 4.308, 5.74], [4.296, 5.446, 14.071], [8.522, 9.645, 5.302], [3.773, 2.421, 6.917], [2.009, 6.599, 13.709], [5.194, 1.408, 5.036], [10.671, 10.744, 4.819], [3.056, 0.89, 3.598], [3.838, 5.385, 3.751], [12.812, 9.747, 5.836]], "Si": [[1.548, 8.261, 11.958], [13.917, 13.455, 9.704], [8.334, 3.534, 13.524], [0.408, 14.179, 11.713], [14.296, 9.604, 0.918], [13.531, 1.371, 12.837], [10.59, 11.792, 8.398], [5.515, 3.414, 8.319], [13.499, 3.89, 9.807], [11.477, 5.954, 0.026], [2.559, 11.631, 10.961], [11.131, 8.314, 14.055], [1.043, 3.45, 0.979], [12.579, 2.502, 8.187], [11.225, 1.004, 13.06], [10.76, 1.058, 8.716], [12.982, 6.123, 9.443], [6.213, 12.197, 3.454], [13.632, 3.602, 12.101], [13.193, 6.172, 1.685], [0.108, 9.924, 13.0], [2.408, 0.863, 11.043], [9.191, 2.501, 9.837], [6.96, 6.615, 6.787], [10.065, 2.837, 12.109], [3.225, 6.162, 7.23], [12.777, 3.928, 6.239], [1.155, 4.359, 13.208], [5.056, 12.57, 5.517], [7.144, 4.278, 6.907], [0.344, 3.701, 4.939], [11.561, 4.665, 12.465], [14.11, 4.3, 2.707], [0.691, 7.159, 9.955], [12.029, 9.365, 1.54], [11.55, 13.457, 9.752], [2.221, 12.098, 0.549], [10.959, 12.645, 6.257], [5.296, 12.185, 1.299], [0.75, 7.419, 1.239]], "Te": [[10.813, 6.353, 10.701], [0.056, 0.735, 7.803], [3.825, 10.173, 0.892], [4.23, 13.528, 10.735], [6.97, 12.32, 13.87], [9.356, 4.996, 1.113], [7.351, 7.967, 8.883], [5.635, 6.771, 1.545], [8.18, 11.942, 9.112], [3.722, 9.406, 11.209], [1.705, 8.115, 7.867], [1.459, 4.463, 9.281], [13.427, 12.385, 5.926], [0.889, 11.452, 9.015], [6.894, 9.798, 3.32], [12.662, 6.345, 6.969], [3.202, 2.845, 12.441], [10.802, 11.444, 2.301], [10.684, 1.069, 1.167], [9.362, 4.412, 8.158], [10.919, 3.811, 4.553], [10.133, 0.616, 6.284], [10.638, 13.135, 12.116], [0.378, 11.719, 2.203], [1.723, 7.209, 3.556], [14.272, 1.247, 4.318], [4.566, 5.55, 9.361], [7.249, 5.324, 12.107], [8.826, 7.06, 5.181], [11.455, 9.472, 8.227], [4.824, 7.393, 5.655], [6.704, 3.539, 4.519], [6.696, 1.975, 10.112], [8.729, 9.009, 13.914], [11.826, 7.549, 3.29], [3.478, 3.619, 1.598], [6.605, 2.084, 0.132], [0.267, 1.043, 0.655], [3.695, 14.16, 0.974], [12.281, 9.316, 12.013], [2.654, 13.182, 5.153], [7.811, 14.122, 3.253], [4.784, 10.733, 7.206], [6.438, 14.257, 6.736]]}}, "structure_as_vasp_had_left_it": {"cubic_cell_side_angstrom": 14.411, "positions_angstrom": {"Ge": [[7.633, 6.725, 14.321], [7.321, 10.127, 7.456], [12.501, 2.547, 2.749], [1.131, 12.123, 12.8], [2.227, 1.914, 8.846], [8.194, 14.362, 0.613], [2.609, 4.3, 5.745], [4.304, 5.45, 14.055], [8.526, 9.645, 5.3], [3.772, 2.414, 6.927], [2.012, 6.606, 13.701], [5.186, 1.407, 5.032], [10.676, 10.746, 4.817], [3.044, 0.883, 3.591], [3.858, 5.364, 3.757], [12.818, 9.742, 5.839]], "Si": [[1.542, 8.267, 11.949], [13.913, 13.459, 9.709], [8.342, 3.534, 13.532], [0.406, 14.184, 11.715], [14.295, 9.609, 0.912], [13.537, 1.375, 12.842], [10.59, 11.796, 8.407], [5.516, 3.417, 8.326], [13.505, 3.891, 9.811], [11.481, 5.958, 0.029], [2.556, 11.633, 10.956], [11.13, 8.316, 14.059], [1.053, 3.464, 0.984], [12.58, 2.504, 8.195], [11.233, 1.009, 13.07], [10.763, 1.06, 8.729], [12.983, 6.121, 9.445], [6.214, 12.195, 3.449], [13.635, 3.603, 12.105], [13.198, 6.18, 1.683], [0.104, 9.926, 12.997], [2.405, 0.86, 11.045], [9.196, 2.503, 9.848], [6.959, 6.613, 6.785], [10.071, 2.84, 12.118], [3.222, 6.161, 7.233], [12.775, 3.925, 6.244], [1.154, 4.362, 13.21], [5.058, 12.566, 5.511], [7.143, 4.277, 6.91], [0.339, 3.696, 4.946], [11.568, 4.666, 12.473], [14.137, 4.326, 2.716], [0.686, 7.166, 9.948], [12.031, 9.37, 1.537], [11.548, 13.461, 9.763], [2.221, 12.1, 0.55], [10.958, 12.646, 6.267], [5.299, 12.182, 1.295], [0.75, 7.427, 1.231]], "Te": [[10.812, 6.352, 10.704], [0.048, 0.73, 7.802], [3.819, 10.17, 0.898], [4.228, 13.53, 10.719], [6.966, 12.318, 13.859], [9.364, 4.995, 1.122], [7.348, 7.965, 8.883], [5.622, 6.797, 1.531], [8.177, 11.947, 9.117], [3.721, 9.408, 11.203], [1.694, 8.119, 7.853], [1.466, 4.469, 9.294], [13.427, 12.387, 5.93], [0.881, 11.452, 9.013], [6.893, 9.792, 3.317], [12.655, 6.343, 6.97], [3.2, 2.836, 12.453], [10.805, 11.453, 2.295], [10.697, 1.074, 1.176], [9.362, 4.415, 8.165], [10.924, 3.809, 4.546], [10.129, 0.617, 6.295], [10.641, 13.139, 12.13], [0.372, 11.725, 2.201], [1.715, 7.181, 3.548], [14.267, 1.244, 4.319], [4.568, 5.558, 9.368], [7.253, 5.322, 12.114], [8.826, 7.054, 5.175], [11.448, 9.47, 8.231], [4.82, 7.389, 5.65], [6.704, 3.542, 4.517], [6.698, 1.976, 10.121], [8.726, 9.013, 13.916], [11.834, 7.557, 3.293], [3.494, 3.612, 1.588], [6.615, 2.08, 0.14], [0.276, 1.053, 0.66], [3.699, 14.16, 0.968], [12.274, 9.321, 12.014], [2.653, 13.165, 5.146], [7.817, 14.116, 3.251], [4.782, 10.728, 7.203], [6.436, 14.257, 6.734]]}}, "notes_on_the_results": {"why_null": "Values of tauc_gap_ev that aren't known to be sound are left out. Values of youngs_modulus_gpa, bulk_modulus_gpa and shear_modulus_gpa that aren't known to be sound are left out."}, "run_times": ["melt and quench on a learned NEP in LAMMPS, and an anneal on PET-MAD-S 1.6, 6 runs (100 atoms): 1,042 to 1,364 s each on 4 vCPUs (AMD EPYC).", "r²SCAN+rVV10 relaxation in our DFT code, 6 runs (100 atoms): 40 to 88 s each on 8 vCPUs (AMD EPYC).", "r²SCAN optical spectrum and HSE06 levels in our DFT code, 6 runs (100 atoms): 86 to 266 s each on 16 vCPUs (AMD EPYC, Intel Xeon)."]}